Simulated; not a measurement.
{"formula": "TlAl(SO4)2", "space_group": "P-3m1", "property": "dielectric response", "method": {"name": "r²SCAN perturbation theory, at 0 K", "program": "dft", "known_error": "In our tests against measurements, in r²SCAN, electronic permittivities of main-group and closed-shell compounds were typically 4% too high (65 crystals)."}, "notes": ["The indices and the reflectance, at normal incidence, hold well below the gap and above the vibrations, and the polarisability is by Clausius and Mossotti's relation. A single permittivity is a mean over directions, and the single index and the reflectance follow from the mean electronic permittivity. The principal indices are listed lowest first, and the birefringence is their spread.", "Tensors have x along a and y in the plane of a and b, and a Born tensor is that of the atom at its site's listed position, with a row for each direction of the field. An element's sites are numbered in the structure's order.", "The listed frequencies are harmonic, at Γ and transverse, with each degenerate set given once, and a negative one is imaginary. Stability away from Γ wasn't calculated.", "The values leave out spin–orbit coupling.", "The remaining notes are on the crystal's structure and ground state.", "The gap in r²SCAN is typically 20 to 30% too narrow, by our tests.", "With spin–orbit coupling a gap in r²SCAN is usually too narrow, so it needn't be nearer the real one than the gap without."], "caution": "Some of these results are doubtful; see the notes after them.", "values": {"static_permittivity": null, "electronic_permittivity": 2.57, "ionic_permittivity": null, "refractive_index": 1.6, "principal_refractive_indices": [1.602, 1.602, 1.607], "birefringence": 0.005, "reflectance_below_the_gap": 0.054, "electronic_polarisability_Å3_per_formula_unit": 14.2, "static_permittivity_tensor": null, "electronic_permittivity_tensor": [[2.57, 0, 0], [0, 2.57, 0], [0, 0, 2.58]], "born_charges_e": [{"site": "Tl", "mean": 1.68, "tensor": [[1.73, 0, 0], [0, 1.73, 0], [0, 0, 1.58]]}, {"site": "Al", "mean": 3.79, "tensor": [[3.82, 0, 0], [0, 3.82, 0], [0, 0, 3.74]]}, {"site": "S", "mean": 3.78, "tensor": [[3.8, 0, 0], [0, 3.8, 0], [0, 0, 3.73]]}, {"site": "O1", "mean": -1.45, "tensor": [[-1.15, 0, 0], [0, -1.15, 0], [0, 0, -2.03]]}, {"site": "O2", "mean": -1.69, "tensor": [[-2.26, 0.78, 0.62], [0.78, -1.35, -0.36], [0.6, -0.35, -1.45]]}], "infrared_active_frequencies_cm-1": [41, 64, 171, 351, 417, 468, 570, 662, 1116, 1150, 1201], "permittivity_that_each_adds": null, "other_optical_frequencies_cm-1": [-140, -99, 114, 182, 257, 456, 596, 626, 1101, 1119, 1298], "highest_polar_longitudinal_frequency_cm-1": 1293}, "structure": {"cell": {"a": 4.992, "c": 8.017}, "sites": [["Tl", "1a", 0, 0, 0], ["Al", "1b", 0, 0, 0.5], ["S", "2d", "1/3", "2/3", 0.2977], ["O", "2d", "1/3", "2/3", 0.1168], ["O", "6i", 0.1727, 0.8273, 0.3596]], "relaxed_in": "r²SCAN", "starting_structure": "a calculated one from the Materials Cloud three-dimensional crystals database, as copied in the data set Massive Atomic Diversity"}, "ground_state": {"method": "r²SCAN", "program": "dft", "energy_above_hull_meV_per_atom": 36, "magnetic_order": "none"}, "notes_on_the_results": {"notes": ["The static permittivity is too unsure to count as a result. A vibration at Γ is imaginary, at 140i cm⁻¹, so in r²SCAN the crystal would distort, unless zero-point motion or heat holds it. The ions' response holds only at a minimum. Moving the atoms along the vibration at 140i cm⁻¹ would lower the space group to P-3. As calculated, the static permittivity would be 10.2 in the plane of a and b and 7.47 along c, with a mean of 9.32.", "The lowest optical vibration's kinetic energy is 100% O, and the highest one's 58% O and 42% S.", "By site, the lowest vibration's kinetic energy is 100% O2.", "The structure's symmetry forbids piezoelectricity.", "The remaining notes are on the crystal's structure and ground state.", "The crystal lies 36 meV per atom above another structure of this formula, one built by analogy with a form of RbAlS₂O₈, in space group P-3."]}, "run_times": {"this_property": ["r²SCAN DFPT Γ-point phonons, permittivity and Born charges with their ground state (12 atoms, 75 k-points, further k-points of its own for the field's response): 18 s on 16 vCPUs (AMD EPYC)."]}}